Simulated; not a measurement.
{"series": "The ions of ZrMe₂₋ₙFₙ, in the gas", "what_changes": "the number of Me ligands that F replaces, n", "about": "These values are gathered from the members' own records, and the series may have further members that aren't given here. A pair of members is compared in the methods that have both. The methods disagree on it if two put it in opposite orders, each by more than any stated margin, and it's otherwise too close to tell if one is within that margin. Signs are counted likewise. A percentage is null where the mean size is within the margin. Agreement between methods doesn't show that they're right.", "quantities": [{"quantity": "the vertical ionisation energy, in eV", "methods_and_checks": ["Single points in PySCF, in a triple-zeta basis with diffuse functions (quadruple zeta for CCSD(T)), on ωB97X-D3(BJ) structures, with a shared spin–orbit shift and, unless the value is vertical, zero-point energy. A member may never have been made. The check that follows covers only the members that are marked as within it. On 24 measured vertical ionisation energies of transition metals' compounds (d⁰ and d¹⁰ halides and oxides, metallocenes and two carbonyls), ωB97M-V is off by a mean of 0.22 eV (2.3%), which passes the limit of 5% that was set beforehand, as do its trends."], "members": [{"member": "ZrMe2", "note": "The singlet of ZrMe2 lies too close to its triplet to be sure of its spin.", "ωB97M-V": 6.28, "PBE0-D3(BJ)": 6.37, "r²SCAN-D4": 6.39, "B2GP-PLYP-D3(BJ)": 6.3, "CCSD(T)": 6.34}, {"member": "ZrMeF", "note": "The singlet of ZrMeF lies too close to its triplet to be sure of its spin.", "ωB97M-V": 6.75, "PBE0-D3(BJ)": 6.87, "r²SCAN-D4": 6.87, "B2GP-PLYP-D3(BJ)": 6.81, "CCSD(T)": 6.91}], "agreement": {"margin": 0.05, "all methods": {"on_each_member's_sign": {"agree": 2, "disagree": 0}, "on_each_pair's_order": {"agree": 1, "disagree": 0}}, "PBE0-D3(BJ) against ωB97M-V": {"on_each_member's_sign": {"agree": 2, "disagree": 0}, "on_each_pair's_order": {"agree": 1, "disagree": 0}, "mean_difference": 0.105, "mean_absolute_difference_as_percent_of_the_mean_size": 1.6, "mean_absolute_difference_in_changes_between_members_as_percent_of_their_mean_size": 6.4}, "r²SCAN-D4 against ωB97M-V": {"on_each_member's_sign": {"agree": 2, "disagree": 0}, "on_each_pair's_order": {"agree": 1, "disagree": 0}, "mean_difference": 0.115, "mean_absolute_difference_as_percent_of_the_mean_size": 1.8, "mean_absolute_difference_in_changes_between_members_as_percent_of_their_mean_size": 2.1}, "B2GP-PLYP-D3(BJ) against ωB97M-V": {"on_each_member's_sign": {"agree": 2, "disagree": 0}, "on_each_pair's_order": {"agree": 1, "disagree": 0}, "mean_difference": 0.04, "mean_absolute_difference_as_percent_of_the_mean_size": 0.6, "mean_absolute_difference_in_changes_between_members_as_percent_of_their_mean_size": 8.5}, "CCSD(T) against ωB97M-V": {"on_each_member's_sign": {"agree": 2, "disagree": 0}, "on_each_pair's_order": {"agree": 1, "disagree": 0}, "mean_difference": 0.11, "mean_absolute_difference_as_percent_of_the_mean_size": 1.7, "mean_absolute_difference_in_changes_between_members_as_percent_of_their_mean_size": 21.3}}}, {"quantity": "the adiabatic ionisation energy, in eV", "methods_and_checks": ["Single points in PySCF, in a triple-zeta basis with diffuse functions (quadruple zeta for CCSD(T)), on ωB97X-D3(BJ) structures, with a shared spin–orbit shift and, unless the value is vertical, zero-point energy. A member may never have been made. Each ion has the lowest form that any start reached. Other isomers weren't searched for, and may lie lower. The check that follows covers only the members that are marked as within it. On 23 measured adiabatic ionisation energies of transition metals' compounds (small oxides, carbonyls, Cp compounds and three monofluorides), ωB97M-V is off by a mean of 0.22 eV (2.9%), which passes the limit of 5% that was set beforehand, as do its trends."], "members": [{"member": "ZrMe2", "note": "The singlet of ZrMe2 lies too close to its triplet to be sure of its spin.", "ωB97M-V": 6.12, "PBE0-D3(BJ)": 6.19, "r²SCAN-D4": 6.22, "B2GP-PLYP-D3(BJ)": 6.12, "CCSD(T)": 6.17}, {"member": "ZrMeF", "note": "The singlet of ZrMeF lies too close to its triplet to be sure of its spin.", "ωB97M-V": 6.58, "PBE0-D3(BJ)": 6.66, "r²SCAN-D4": 6.65, "B2GP-PLYP-D3(BJ)": 6.61, "CCSD(T)": 6.64}], "agreement": {"margin": 0.05, "all methods": {"on_each_member's_sign": {"agree": 2, "disagree": 0}, "on_each_pair's_order": {"agree": 1, "disagree": 0}}, "PBE0-D3(BJ) against ωB97M-V": {"on_each_member's_sign": {"agree": 2, "disagree": 0}, "on_each_pair's_order": {"agree": 1, "disagree": 0}, "mean_difference": 0.075, "mean_absolute_difference_as_percent_of_the_mean_size": 1.2, "mean_absolute_difference_in_changes_between_members_as_percent_of_their_mean_size": 2.2}, "r²SCAN-D4 against ωB97M-V": {"on_each_member's_sign": {"agree": 2, "disagree": 0}, "on_each_pair's_order": {"agree": 1, "disagree": 0}, "mean_difference": 0.085, "mean_absolute_difference_as_percent_of_the_mean_size": 1.3, "mean_absolute_difference_in_changes_between_members_as_percent_of_their_mean_size": 6.5}, "B2GP-PLYP-D3(BJ) against ωB97M-V": {"on_each_member's_sign": {"agree": 2, "disagree": 0}, "on_each_pair's_order": {"agree": 1, "disagree": 0}, "mean_difference": 0.015, "mean_absolute_difference_as_percent_of_the_mean_size": 0.2, "mean_absolute_difference_in_changes_between_members_as_percent_of_their_mean_size": 6.5}, "CCSD(T) against ωB97M-V": {"on_each_member's_sign": {"agree": 2, "disagree": 0}, "on_each_pair's_order": {"agree": 1, "disagree": 0}, "mean_difference": 0.055, "mean_absolute_difference_as_percent_of_the_mean_size": 0.9, "mean_absolute_difference_in_changes_between_members_as_percent_of_their_mean_size": 2.2}}}, {"quantity": "the adiabatic electron affinity, in eV", "methods_and_checks": ["Single points in PySCF, in a triple-zeta basis with diffuse functions (quadruple zeta for CCSD(T)), on ωB97X-D3(BJ) structures, with a shared spin–orbit shift and, unless the value is vertical, zero-point energy. A member may never have been made. Each ion has the lowest form that any start reached. Other isomers weren't searched for, and may lie lower. The check that follows covers only the members that are marked as within it. On 36 measured adiabatic electron affinities of transition metals' compounds (mostly oxides and carbonyls, with only two halides), ωB97M-V is off by a mean of 0.20 eV (9.8%), which passes the limit of 12% that was set beforehand, as do its trends."], "members": [{"member": "ZrMe2", "note": "The singlet of ZrMe2 lies too close to its triplet to be sure of its spin. In the reference determinant of B2GP-PLYP-D3(BJ), ZrMe2⁻ is a mixture of spins (⟨S²⟩ is 1.11, against 0.75 for a pure doublet), which makes B2GP-PLYP-D3(BJ) less sure.", "ωB97M-V": 0.72, "PBE0-D3(BJ)": 0.56, "r²SCAN-D4": 0.56, "B2GP-PLYP-D3(BJ)": 0.62, "CCSD(T)": 0.89}, {"member": "ZrMeF", "note": "The singlet of ZrMeF lies too close to its triplet to be sure of its spin. In the reference determinant of B2GP-PLYP-D3(BJ), ZrMeF⁻ is a mixture of spins (⟨S²⟩ is 1.04, against 0.75 for a pure doublet), which makes B2GP-PLYP-D3(BJ) less sure.", "ωB97M-V": 0.89, "PBE0-D3(BJ)": 0.73, "r²SCAN-D4": 0.73, "B2GP-PLYP-D3(BJ)": 0.8, "CCSD(T)": 1.03}], "agreement": {"margin": 0.05, "all methods": {"on_each_member's_sign": {"agree": 2, "disagree": 0}, "on_each_pair's_order": {"agree": 1, "disagree": 0}}, "PBE0-D3(BJ) against ωB97M-V": {"on_each_member's_sign": {"agree": 2, "disagree": 0}, "on_each_pair's_order": {"agree": 1, "disagree": 0}, "mean_difference": -0.16, "mean_absolute_difference_as_percent_of_the_mean_size": 19.9, "mean_absolute_difference_in_changes_between_members_as_percent_of_their_mean_size": 0.0}, "r²SCAN-D4 against ωB97M-V": {"on_each_member's_sign": {"agree": 2, "disagree": 0}, "on_each_pair's_order": {"agree": 1, "disagree": 0}, "mean_difference": -0.16, "mean_absolute_difference_as_percent_of_the_mean_size": 19.9, "mean_absolute_difference_in_changes_between_members_as_percent_of_their_mean_size": 0.0}, "B2GP-PLYP-D3(BJ) against ωB97M-V": {"on_each_member's_sign": {"agree": 2, "disagree": 0}, "on_each_pair's_order": {"agree": 1, "disagree": 0}, "mean_difference": -0.095, "mean_absolute_difference_as_percent_of_the_mean_size": 11.8, "mean_absolute_difference_in_changes_between_members_as_percent_of_their_mean_size": 5.9}, "CCSD(T) against ωB97M-V": {"on_each_member's_sign": {"agree": 2, "disagree": 0}, "on_each_pair's_order": {"agree": 1, "disagree": 0}, "mean_difference": 0.155, "mean_absolute_difference_as_percent_of_the_mean_size": 19.3, "mean_absolute_difference_in_changes_between_members_as_percent_of_their_mean_size": 17.6}}}, {"quantity": "the peak of the total cross section for ionisation by electrons, in Å²", "methods_and_checks": ["The binary-encounter-Bethe (BEB) model, on PySCF's Hartree–Fock orbitals with its threshold moved to DFT's ionisation energy, or on G₀W₀'s levels from ωB97X-D3(BJ). Both have core potentials beyond Ne. On 1 measured peak cross section of a transition metal's compound, BEB on Hartree–Fock's levels is off by 0.30 Å² (2.0%), but that is too few to judge."], "members": [{"member": "ZrMe2", "note": "The singlet of ZrMe2 lies too close to its triplet to be sure of its spin.", "BEB on Hartree–Fock's levels": 12.6, "BEB on G₀W₀'s levels": 13.8}, {"member": "ZrMeF", "note": "The singlet of ZrMeF lies too close to its triplet to be sure of its spin.", "BEB on Hartree–Fock's levels": 9.07, "BEB on G₀W₀'s levels": 10.4}], "agreement": {"BEB on G₀W₀'s levels against BEB on Hartree–Fock's levels": {"on_each_member's_sign": {"agree": 2, "disagree": 0}, "on_each_pair's_order": {"agree": 1, "disagree": 0}, "mean_difference": 1.27, "mean_absolute_difference_as_percent_of_the_mean_size": 11.7, "mean_absolute_difference_in_changes_between_members_as_percent_of_their_mean_size": 3.7}}}, {"quantity": "the mean static electronic polarisability, in Å³", "methods_and_checks": ["ωB97M-V without its VV10 term, in PySCF, with all electrons in x2c-TZVPPall and diffuse functions. The polarisability is the electronic part alone, from the dipole in small static fields. The check that follows covers only the members that are marked as within it. On 16 measured polarisabilities (of hydrides, halides, three metallocenes and OsO4), ωB97M-V is off by a mean of 0.31 Å³ (3.6%), which passes the limit of 6% that was set beforehand, as do its trends."], "members": [{"member": "ZrMe2", "note": "The singlet of ZrMe2 lies too close to its triplet to be sure of its spin.", "ωB97M-V": 16.7}, {"member": "ZrMeF", "note": "The singlet of ZrMeF lies too close to its triplet to be sure of its spin.", "ωB97M-V": 14.0}]}]}